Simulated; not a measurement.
{"formula": "CdSiTeO6", "space_group": "P-31c", "property": "relaxed structure and formation energy", "method": {"name": "r²SCAN", "program": "dft", "known_error": "On oxides and halides in our tests, it missed measured formation enthalpies by 0.07 eV per atom and volumes by 1% on average. Its competing phases and elements may have used any of our builds. Put on one zero, their energies agreed within 0.13 meV per atom in nine of ten, but about one magnetic run in fifty ended in another state."}, "notes": ["A learned potential took the relaxation's first steps, and DFT finished it. No distortion of lower symmetry was looked for, except any that an order of spins or orbitals brings, so the crystal may be unstable against one.", "The values with spin–orbit coupling rest on a further run, with no atom moved. All the others leave it out.", "The hull is built from a list of measured and predicted phases of these elements, in the same method. Most of those were relaxed by a learned potential and then loosely by DFT, which in a few left the potential's cell as it was.", "Our list of phases has no other structure of this formula, so none was compared.", "The gap in r²SCAN is typically 20 to 30% too narrow, by our tests."], "values": {"formation_energy_eV_per_atom": -1.782, "energy_above_hull_meV_per_atom": 19, "cohesive_energy_eV_per_atom": 4.57, "band_gap_eV": 3.28, "gap_is_direct": false, "least_direct_gap_eV": 3.43, "density_g_per_cm3": 5.9, "volume_Å3_per_atom": 11.38, "magnetic_order": "none", "formation_energy_with_spin_orbit_eV_per_atom": -1.773, "band_gap_with_spin_orbit_eV": 3.28, "least_direct_gap_with_spin_orbit_eV": 3.43, "dimensions_of_bonding": 3, "is_polar": false, "nearest_neighbours_Å": {"Si–O": 1.8, "Te–O": 1.92, "Cd–O": 2.32}, "neighbours": {"Cd": "6 O at 2.32 Å [CdO₆ octahedron, angles 87 to 93°]", "Si": "6 O at 1.80 Å [SiO₆ octahedron, angles 84 to 96°]", "Te": "6 O at 1.92 Å [TeO₆ octahedron, angles 77 to 96°]", "O": "1 Si at 1.80 Å, 1 Te at 1.92 Å (Si–O–Te 100°) and 1 Cd at 2.32 Å"}, "shortest_distances_of_other_pairs_Å": {"Cd–Si": 3.75}, "lowest_mixture_of_other_formulas": [{"formula": "CdTeO4", "space_group": "Pbcn", "share_of_atoms": 0.667, "formation_energy_eV_per_atom": -1.19, "structure_is_by_analogy": true}, {"formula": "SiO2", "space_group": "P3_221", "share_of_atoms": 0.333, "formation_energy_eV_per_atom": -3.021, "structure_is_from": "the Materials Project"}], "energy_above_that_mixture_meV_per_atom": 19}, "structure": {"cell": {"a": 4.927, "c": 9.746}, "sites": [["Cd", "2b", 0, 0, 0], ["Si", "2c", "1/3", "2/3", 0.25], ["Te", "2d", "2/3", "1/3", 0.25], ["O", "12i", 0.0196, 0.3837, 0.145]], "relaxed_in": "r²SCAN", "before_relaxation": {"source": "a calculated one from the Alexandria database", "space_group": "P-31c", "cell": {"a": 4.99, "c": 9.917}, "sites": [["Cd", "2b", 0, 0, 0], ["Si", "2c", "1/3", "2/3", 0.25], ["Te", "2d", "2/3", "1/3", 0.25], ["O", "12i", 0.0206, 0.3851, 0.1453]]}}, "notes_on_the_results": {"notes": ["Through its 6 O, Cd shares corners with 6 Si and 6 Te. Through its 6 O, Si shares edges with 3 Te, and corners with 6 Cd. Through its 6 O, Te shares edges with 3 Si, and corners with 6 Cd.", "The formation energy is relative to hcp Cd, diamond Si, trigonal Te and O₂ molecules.", "No moments survive from a start with parallel spins.", "The band gap is indirect, from M to Γ. The least direct gap lies at Γ."]}, "run_times": {"relaxation_and_ground_state": ["The learned potential PET-MAD, first guess at the structure, which DFT may not use (18 atoms): 9 s on 4 vCPUs (AMD EPYC).", "r²SCAN single point, 3 runs (18 atoms): from 5 s (32 k-points) to 13 s (256 k-points) on 4 vCPUs (Intel Xeon), summing to 27 s.", "r²SCAN relaxation (18 atoms, 48 k-points, 6 steps): 12 s on 4 vCPUs (Intel Xeon).", "r²SCAN single point with band energies (18 atoms, 75 k-points, bands at 54 k-points): 7 s on 16 vCPUs (Intel Xeon).", "r²SCAN single point with band energies, 2 runs (18 atoms, 75 k-points): 12 s (bands at 15 k-points) and 15 s (bands at 19 k-points) on 4 vCPUs (Intel Xeon).", "r²SCAN+SOC single point with band energies (18 atoms, 32 k-points, bands at 10 k-points): 4 s on 16 vCPUs (AMD EPYC).", "Together these used 7.9 vCPU-minutes."]}}